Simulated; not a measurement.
{"formula": "SrPd2Ge", "space_group": "Pnma", "property": "plasma frequency and Fermi velocity", "method": {"name": "r²SCAN", "program": "The DFT code and BoltzTraP2 26.3.1", "known_error": "In our tests on 28 metals, its plasma frequencies missed the measured ones by 13% in the median and were mostly too high, most of all in the magnets Fe and FeSn, at 1.7 and 2.6 times the measured."}, "notes": ["BoltzTraP2 interpolated the bands from 300 irreducible k-points. The sums over the Fermi surface are at 300 K, without spin–orbit coupling. The plasma frequency is Drude's, unscreened. All electrons are taken to have one mean free path λ, which isn't calculated. Correlations that make electrons heavier are left out."], "values": {"plasma_frequency_eV": 3.41, "rms_fermi_velocity_1e5_m_per_s": 4.71, "resistivity_times_mean_free_path_1e-16_ohm_m2": 21.1, "lowest_plasma_frequency_eV": 2.89, "highest_plasma_frequency_eV": 4.12, "resistivity_times_mean_free_path_along_best_axis_1e-16_ohm_m2": 15.1, "resistivity_times_mean_free_path_along_worst_axis_1e-16_ohm_m2": 26.6}, "structure": {"cell": {"a": 7.739, "b": 6.986, "c": 5.914}, "sites": [["Sr", "4c", 0.023, 0.25, 0.1377], ["Pd", "8d", 0.1639, 0.0558, 0.5968], ["Ge", "4c", 0.3689, 0.25, 0.86]], "relaxed_in": "r²SCAN", "starting_structure": "a calculated one from the Alexandria database"}, "ground_state": {"method": "r²SCAN", "program": "dft", "energy_above_hull_meV_per_atom": 6, "magnetic_order": "none"}, "notes_on_the_results": {"notes": ["The plasma frequency is 4.12 eV along b, 3.08 along a and 2.89 along c, with a root mean square of 3.41. On their own k-mesh, these sums have 0.40 states per eV and atom at the Fermi level.", "The resistivity times λ is 15.1 × 10⁻¹⁶ Ω m² along b, 26.0 along a and 26.6 along c, with a harmonic mean of 21.1."]}, "run_times": {"this_property": ["r²SCAN single point with band energies, 5 runs (16 atoms, 160 k-points): from 13 s (bands at 54 k-points) to 41 s (bands at 320 k-points) on 16 vCPUs (AMD EPYC), summing to 2.3 min.", "BoltzTraP2, band interpolation and Boltzmann transport, 3 runs (16 atoms, 6 bands): from 4 s (54 irreducible k-points) to 4 s (300 irreducible k-points) on 4 vCPUs (AMD EPYC), summing to 12 s.", "Together these used 38 vCPU-minutes."]}}